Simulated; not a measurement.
{"formula": "CuIn3", "space_group": "Pnma", "property": "optical response and colour of a metal", "method": {"name": "r²SCAN", "program": "dft", "known_error": "In our tests on 21 metals, its reflectance near 633 nm missed the measured one by 4 percentage points in the median, but by 19 to 28 in copper, TiN and AuAl₂, and in an earlier test by 38 in VN."}, "notes": ["The spectrum is that of independent particles, without local fields or spin–orbit coupling. The free electrons' damping isn't calculated, but taken as 0.1 eV. The transitions between bands are smeared by 0.1 eV, and their lifetimes, which would smooth peaks and dips, are left out.", "A reflectance is a flat surface's at normal incidence, and the colour is that of its mirror reflection in daylight. They and ε are means over polarisations. The film is free-standing and has that mean ε, and the sunlight is AM1.5G. The sphere is far smaller than the wavelength, and a value for a range is a mean over photon energy.", "r²SCAN puts the filled d bands of Cu too high, so any transitions from them begin too low, in a true metal by some tenths of an eV.", "The lowest plasmon is taken as the first energy at which ε₁ rises through zero with an ε₂ under 2, or under 5 if that zero is sharp. The strongest peak of energy loss can lie far higher. Over 8 eV ε₁ often grazes zero, so the plasmon can be many eV wide, and another zero could have counted. Its energy hasn't been tested against measurement."], "structure": {"cell": {"a": 7.004, "b": 8.347, "c": 5.928}, "sites": [["Cu", "4c", 0.1298, 0.25, 0.0462], ["In", "4c", 0.4949, 0.25, 0.8906], ["In", "8d", 0.1792, 0.5535, 0.8533]], "relaxed_in": "r²SCAN", "starting_structure": "a calculated one from the Alexandria database"}, "values": {"unscreened_plasma_energy_of_free_electrons_eV": 6.95, "least_unscreened_plasma_energy_over_polarisations_eV": 5.5, "polarisation_of_plasmon_and_onset": "along b", "lowest_plasmon_eV": 11.52, "interband_onset_eV": null, "reflectance_percent": {"450 nm": 87, "550 nm": 87, "633 nm": 87, "650 nm": 87}, "permittivity_at_633_nm": {"ε1": -39, "ε2": 20}, "interband_ε2": {"0.5 eV": 201, "0.75 eV": 124, "1 eV": 87, "1.25 eV": 57, "1.5 eV": 40, "2 eV": 18, "3 eV": 5.7, "5 eV": 2.4}, "plasmonic_quality_−ε1/ε2_at_633_nm": 2.0, "colour_CIELAB": {"L*": 95, "a*": 0, "b*": 0, "C*": 0}, "sunlight_absorbed_by_an_opaque_piece_percent": 13, "daylight_through_a_10_nm_film_percent": 14, "width_of_hyperbolic_range_eV": 0.0, "absorption_of_a_small_sphere_in_water_um2_per_um3": {"400 to 700 nm": 5.0, "700 to 1350 nm": 1.2}, "mean_interband_ε2_from_800_to_2500_nm": 94}, "ground_state": {"method": "r²SCAN", "program": "dft", "energy_above_hull_meV_per_atom": 79, "magnetic_order": "none"}, "notes_on_the_results": {"notes": ["The free electrons' plasma energy is 6.95 eV (5.5 along a, 7.8 along b and 7.4 along c). The plasmon is given for light polarised along b, where the crystal conducts best. With the transitions between bands, the lowest plasmon lies at 11.52 eV, where that polarisation's ε₁ rises through zero and ε₂, with the free electrons' part, is 0.29.", "For light polarised along b, the ε₂ of the transitions between bands is already over 1 at 0.3 eV, the lowest energy that is looked at, so no onset is given. A clear window, in which it stays under 1 just above the plasmon, is looked for only where the plasmon lies under 5 eV.", "At 633 nm, depending on the polarisation, it reflects 83% along a, 89% along b and 90% along c, a contrast of 7 points.", "The absorption of a small sphere of it in water has no strong, clear peak between 0.5 and 5 eV, but rises to 121 μm² per μm³ by 5 eV. The sphere's plasmon needs ε₁ near −3.5 and a small ε₂."]}, "run_times": {"this_property": ["r²SCAN single point with independent-particle optics (16 atoms, 180 k-points, 90-point k-mesh for the optics, 218 bands, k·p interpolation between the k-points): 76 s on 16 vCPUs (Intel Xeon)."]}}